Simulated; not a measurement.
{"formula": "NiInNbSe3", "space_group": "P2_1/m", "property": "Bader charges", "method": {"name": "r²SCAN, with Bader's analysis of the density", "program": "our DFT code", "known_error": "In our tests on over 100 crystals, our DFT code's and VASP's mean charges of an element differed by 0.01 e in the median, and by about 0.3 e at most, in perchlorates, where our DFT code's match a calculation with all the electrons."}, "notes": ["Sites are numbered by element in the order of the structure's list, and are given only where an element's atoms differ by 0.05 e or more.", "A Bader charge is not an oxidation state: in a salt it's usually smaller, and in an alloy it also counts how the atoms share the space.", "Our own script averages the atoms' charges, and gives any maximum of the density on a bond between two like atoms of a non-metal or metalloid to those atoms.", "Electrons between the atoms, as in an electride, count as an atom's unless the density has a maximum there."], "caution": "The crystal's structure or ground state is in some doubt; see the notes after the results.", "values": {"mean_charges_e": {"Ni": 0.17, "In": 0.65, "Nb": 1.6, "Se": -0.81}, "charges_of_unlike_sites_e": {"Se1": -0.68, "Se2": -0.79, "Se3": -0.96}, "mean_basin_volumes_Å3": {"Ni": 12.5, "In": 28.6, "Nb": 13.4, "Se": 27.4}}, "structure": {"cell": {"a": 8.204, "b": 3.608, "c": 9.935, "beta": 111.65}, "sites": [["Ni", "2e", 0.0238, 0.25, 0.1095], ["In", "2e", 0.4625, 0.25, 0.7893], ["Nb", "2e", 0.9641, 0.25, 0.6846], ["Se", "2e", 0.1761, 0.25, 0.9424], ["Se", "2e", 0.2661, 0.25, 0.3306], ["Se", "2e", 0.8323, 0.25, 0.3853]], "relaxed_in": "r²SCAN", "starting_structure": "a calculated one from the Alexandria database"}, "ground_state": {"method": "r²SCAN", "program": "our DFT code", "energy_above_hull_meV_per_atom": 78, "magnetic_order": "none"}, "notes_on_the_results": {"notes": ["The remaining notes are on the crystal's structure and ground state.", "The ground state's bands, in r²SCAN, touch or overlap only slightly, and that functional can close a real gap."]}, "run_times": {"this_property": ["Our DFT code, r²SCAN single point with Bader charges (12 atoms, 320 k-points): 24 s on 16 vCPUs (Intel Xeon)."]}}